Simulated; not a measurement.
{"formula": "MgSe", "space_group": "Pm-3n", "property": "band gap", "method": {"name": "HSE06, without phonons or spin–orbit coupling, but for the values that name the coupling", "program": "dft", "known_error": "In our tests on 150 semiconductors to which it gave 1 to 4 eV, HSE06 missed the measured gap by 0.3 eV on average, and was up to about 1 eV too narrow in ionic ones."}, "values": {"band_gap_eV": 3.37, "gap_type": "direct", "valence_top_at": "Γ", "conduction_bottom_at": "Γ", "least_direct_gap_eV": 3.37, "band_gap_with_spin_orbit_eV": 3.33}, "measured": ["Measured on MgSe (zincblende, F-43m): band gap 4.0 eV.", "Measured on MgSe (zinc blende, F-43m): band gap 4.05 eV (300 K)."], "structure": {"cell": {"a": 7.28}, "sites": [["Mg", "6c", 0.25, 0, 0.5], ["Se", "6d", 0.25, 0.5, 0]], "relaxed_in": "r²SCAN+rVV10", "starting_structure": "a calculated one from the Alexandria database"}, "ground_state": {"method": "r²SCAN+rVV10", "program": "dft", "energy_above_hull_meV_per_atom": 147, "band_gap_eV": 2.87, "magnetic_order": "none"}, "notes_on_the_results": {"notes": ["The gap with spin–orbit coupling is HSE06's, less the 0.04 eV that the coupling takes from the gap in r²SCAN on this structure.", "The remaining notes are on the crystal's structure and ground state.", "The crystal lies 147 meV per atom above another structure of this formula, a measured one (COD 9008673) in space group Fm-3m."]}, "run_times": {"this_property": ["HSE06 single point (12 atoms, 32 k-points): 12 s on 16 vCPUs (AMD EPYC).", "r²SCAN single point, 2 runs (12 atoms): 5 s (32 k-points) and 6 s (5×5×5 k-mesh) on 4 vCPUs (AMD EPYC).", "r²SCAN single point with band energies, 3 runs (12 atoms, 32 k-points): from 5 s (bands at 2 k-points) to 8 s (bands at 14 k-points) on 4 vCPUs (AMD EPYC), summing to 20 s.", "r²SCAN+SOC single point with band energies (12 atoms, 32 k-points, with a search for the band edges over many further k-points): 9 s on 16 vCPUs (AMD EPYC).", "Together these used 7.7 vCPU-minutes.", "Of these, the runs added for a study of the band edges with spin–orbit coupling (methods run: r²SCAN, r²SCAN+SOC) used 4.5 vCPU-minutes.", "A calculation may also rest on runs that weren't added for it."]}}